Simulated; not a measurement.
{"guest": "F", "face": "ε-TaN(10-11)", "about": "F in place of N, from the face inwards. That bears on whether it gathers at the face of a growing film of TaN, or is buried in it. The face was cut from the crystal with a = 5.21, c = 2.91 Å, with N outermost.", "method": "Plane-wave PAW DFT in VASP 6.6.1, with its usual datasets at 450 eV. rev-vdW-DF2 made the structures, from the proposals of the learned potential PET-MAD. RPBE, BEEF-vdW and r²SCAN+rVV10 are single points on those, with all lengths scaled to each one's own lattice. The face is an ideal one, in a small cell with no other defect, and energies are electronic unless they say otherwise. The slab is Ta45N45, 11.6 Å thick with its lowest 33 atoms held, in a cell of 0.84 nm² by 25.2 Å. Its k-mesh is 2×2 shifted for structures and 4×4 shifted for energies, which are extrapolated from a Gaussian smearing of 0.2 eV, and have a dipole correction. The slab's runs have no spin, and each state was tested for a magnet from one start in rev-vdW-DF2. Against rev-vdW-DF2's, lengths are +0.8% in RPBE, +0.4% in BEEF-vdW, -0.2% in r²SCAN+rVV10. The guest is counted from HF less ½ H2, in the gas, and the atom that it replaces from NH3 less 3/2 H2, in the gas, which needn't be in equilibrium with this compound.", "search": "One N atom was replaced in each of 4 of its planes. At each site, PET-MAD relaxed 32 starts up to 1.5 Å off the site, and DFT the lowest one or two that stayed within 2.4 Å of it and left the other atoms on theirs. Any structure in which whole planes of the film had slid was set aside, even if lower, since these values are for the unfaulted film. The guest may be lower between the atoms, on top of the face, or where a neighbour has filled the site, none of which is sought here, and nor is any barrier.", "known_errors": ["Our check against measurements, mostly quoted ones, had only lone atoms in pure metals, with no halogen and only two on a lattice site. It added the interstitials' zero-point energies. For the deepest H's energy against the enthalpy of solution in the bulk, in 14 cases (H), rev-vdW-DF2 was off by a mean 0.11 eV (24% of their mean size), and by 21% in the changes between them, which met our mark. The first figure is 42% in RPBE, 52% in BEEF-vdW and 23% in r²SCAN+rVV10. For the face's state against the deepest, beside the enthalpy of segregation, in 15 cases (C, S, Si and H), rev-vdW-DF2 was off by a mean 0.29 eV (23% of their mean size), and by 56% in the changes between them, which missed our mark. The first figure is 25% in RPBE, 25% in BEEF-vdW and 30% in r²SCAN+rVV10. Those on a lattice site were off by 0.70 eV (50%) and 0.75 eV (79%), against measurements that we had marked beforehand as weak.", "In random samples, the differences between a case's states and tops moved by a mean 0.01 eV (1% of their mean size) and at most 0.10 eV, in 174 cases, with two more k-points each way in rev-vdW-DF2. Lone atoms' formation energies then moved by a mean 0.01 eV (1% of their mean size) and at most 0.14 eV, in 171 cases. The Bader charges' grid wasn't tested.", "Our DFT code, a second code with its own datasets, differed on the energies between states and tops by a mean 0.02 eV (1% of their mean size) and at most 0.14 eV, in 122 cases, and in r²SCAN+rVV10 by a mean 0.02 eV (1% of their mean size) and at most 0.15 eV, in 122 cases. It didn't repeat the formation energies.", "On lattice sites, a larger slab moved those differences in rev-vdW-DF2 by a mean 0.11 eV (13% of their mean size) and at most 0.53 eV, in 18 cases, and the formation energies by a mean 0.09 eV (5% of their mean size) and at most 0.59 eV, in 20 cases.", "Between the atoms, a larger slab moved those differences in rev-vdW-DF2 by a mean 0.08 eV (4% of their mean size) and at most 0.37 eV, in 9 cases, and the formation energies by a mean 0.05 eV (4% of their mean size) and at most 0.20 eV, in 9 cases.", "With three times the starts, on the same potential, 1 of 119 states and 1 of 15 tops were new or over 0.05 eV lower."], "sites": [{"site_under_the_outermost_atoms_Å": 0.0, "the_guest_lies": "in the site", "formation_energy_eV": {"rev-vdW-DF2": 0.66, "RPBE": 0.66, "BEEF-vdW": 0.65, "r²SCAN+rVV10": 0.53, "range": "0.13 eV, 21% of their mean size", "signs": "agree"}, "energy_over_that_at_4.8_Å_eV": {"rev-vdW-DF2": -3.03, "RPBE": -2.89, "BEEF-vdW": -2.9, "r²SCAN+rVV10": -3.02, "range": "0.14 eV, 5% of their mean size", "signs": "agree"}, "in_rev-vdW-DF2": {"move_off_the_site_Å": 0.24, "height_over_the_clean_face's_outermost_atoms_Å": 0.22, "nearest_neighbours_Å": {"Ta": [2.16, 2.22, 2.28]}, "bader_charge_e": -0.78, "largest_move_of_a_film_atom_Å": 0.11, "it_and_its_neighbours_Å": "F 0.00 0.00 0.22; Ta 1.75 0.61 -0.90; Ta -0.18 -2.06 -0.58; Ta -1.65 0.52 -1.27"}}, {"site_under_the_outermost_atoms_Å": 0.8, "outcome": "No minimum was found with the guest on that site. DFT's starts ended 3 with the guest over 2.4 Å from the site."}, {"site_under_the_outermost_atoms_Å": 2.4, "the_guest_lies": "in the site", "formation_energy_eV": {"rev-vdW-DF2": 3.36, "RPBE": 3.28, "BEEF-vdW": 3.23, "r²SCAN+rVV10": 3.21, "range": "0.15 eV, 5% of their mean size", "signs": "agree"}, "energy_over_that_at_4.8_Å_eV": {"rev-vdW-DF2": -0.33, "RPBE": -0.27, "BEEF-vdW": -0.33, "r²SCAN+rVV10": -0.34, "range": "0.07 eV, 22% of their mean size", "signs": "agree"}, "in_rev-vdW-DF2": {"move_off_the_site_Å": 0.09, "height_over_the_clean_face's_outermost_atoms_Å": -2.43, "nearest_neighbours_Å": {"Ta": [2.11, 2.18, 2.27, 2.39, 2.43]}, "bader_charge_e": -0.84, "largest_move_of_a_film_atom_Å": 0.28, "it_and_its_neighbours_Å": "F 0.00 0.00 -2.43; Ta 1.80 0.62 -3.35; Ta -1.68 0.40 -3.75; Ta -0.16 -2.22 -2.89; Ta -0.73 1.87 -1.13; Ta 0.86 -0.90 -0.34"}}, {"site_under_the_outermost_atoms_Å": 4.8, "the_guest_lies": "in the site", "formation_energy_eV": {"rev-vdW-DF2": 3.69, "RPBE": 3.55, "BEEF-vdW": 3.56, "r²SCAN+rVV10": 3.55, "range": "0.14 eV, 4% of their mean size", "signs": "agree"}, "in_rev-vdW-DF2": {"move_off_the_site_Å": 0.06, "height_over_the_clean_face's_outermost_atoms_Å": -4.78, "nearest_neighbours_Å": {"Ta": [2.11, 2.28, 2.28, 2.31, 2.32]}, "bader_charge_e": -0.85, "largest_move_of_a_film_atom_Å": 0.14, "it_and_its_neighbours_Å": "F 0.00 0.00 -4.78; Ta 1.74 0.63 -5.79; Ta -1.74 0.40 -6.21; Ta -0.82 1.78 -3.61; Ta 0.68 -0.88 -2.76; Ta -0.24 -2.24 -5.34"}}], "doubts": ["Some of these results are doubtful; see the notes after them."], "notes_on_the_results": {"doubts": ["The state at 0.0 Å isn't the lowest that was found. A structure with the guest over 2.4 Å from the site lies 0.73 eV lower, in rev-vdW-DF2 on the structures' mesh, and such structures weren't sought for themselves.", "The state at 2.4 Å is 0.03 eV lower with spin in rev-vdW-DF2, with a moment of 0.8 μB. Every method's energy includes that gain, and the structure wasn't relaxed with it.", "The state at 2.4 Å isn't the lowest that was found. A structure with the guest over 2.4 Å from the site lies 3.29 eV lower, in rev-vdW-DF2 on the structures' mesh, and such structures weren't sought for themselves."]}, "run_times": ["rev-vdW-DF2 single points on a crystal at several volumes in VASP (6 atoms): 472 s on 16 vCPUs (AMD EPYC).", "RPBE single points on a crystal at several volumes in VASP (6 atoms): 100 s on 16 vCPUs (AMD EPYC).", "BEEF-vdW single points on a crystal at several volumes in VASP (6 atoms): 478 s on 16 vCPUs (AMD EPYC).", "r²SCAN+rVV10 single points on a crystal at several volumes in VASP (6 atoms): 345 s on 16 vCPUs (Intel Xeon).", "a search with the learned potential PET-MAD, 5 runs (90 atoms): 65 to 92 s each on 16 vCPUs (AMD EPYC, Intel Xeon).", "rev-vdW-DF2 relaxation of a slab in VASP, with the learned potential PET-MAD choosing the steps, 11 runs (90 atoms): 694 to 3,860 s each on 16 vCPUs (AMD EPYC, Intel Xeon).", "rev-vdW-DF2 single point on a slab in VASP, with Bader's charges by critic2, 4 runs (90 atoms): 1,154 to 1,332 s each on 16 vCPUs (AMD EPYC).", "RPBE, BEEF-vdW and r²SCAN+rVV10 single points on a slab in VASP, 4 runs (90 atoms): 4,067 to 5,507 s each on 16 vCPUs (AMD EPYC, Intel Xeon).", "rev-vdW-DF2 test for spin in VASP, 4 runs (90 atoms): 1,270 to 1,675 s each on 16 vCPUs (AMD EPYC, Intel Xeon).", "rev-vdW-DF2 relaxation of a molecule, and its single points in four functionals, in VASP, 3 runs (2 to 4 atoms): 132 to 278 s each on 16 vCPUs (AMD EPYC, Intel Xeon)."]}